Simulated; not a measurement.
{"formula": "CaSc2TiO6", "space_group": "R3", "property": "dielectric response", "method": {"name": "r²SCAN perturbation theory, at 0 K", "program": "dft", "known_error": "In our tests against measurements, in r²SCAN, electronic permittivities under 5, in transition metals' compounds, were typically 10% off (4 crystals), and static ones from 20 to 40 were 16% off (20, mostly measured at room temperature)."}, "notes": ["The indices and the reflectance, at normal incidence, hold well below the gap and above the vibrations, and the polarisability is by Clausius and Mossotti's relation. A single permittivity is a mean over directions, and the single index and the reflectance follow from the mean electronic permittivity. The principal indices are listed lowest first, and the birefringence is their spread.", "Tensors have x along a and y in the plane of a and b, and a Born tensor is that of the atom at its site's listed position, with a row for each direction of the field. An element's sites are numbered in the structure's order.", "The listed frequencies are harmonic, at Γ and transverse, with each degenerate set given once. Stability away from Γ wasn't calculated.", "The static permittivity is for a cell that keeps its shape, so it leaves out any part from a piezoelectric strain.", "The remaining notes are on the crystal's structure and ground state.", "In a wide-gap oxide of Ti, V, Nb, Ta, Mo or W, the gap in r²SCAN is typically 0 to 15% below the measured edge of absorption, by our tests."], "structure": {"cell": {"a": 5.356, "c": 14.302}, "sites": [["Ca", "3a", 0, 0, 0], ["Sc", "3a", 0, 0, 0.2195], ["Sc", "3a", 0, 0, 0.7236], ["Ti", "3a", 0, 0, 0.5177], ["O", "9b", 0.0182, 0.3345, 0.1246], ["O", "9b", 0.0786, 0.7088, 0.2828]], "relaxed_in": "r²SCAN", "starting_structure": "a calculated one from the Alexandria database"}, "values": {"static_permittivity": 21.0, "electronic_permittivity": 4.49, "ionic_permittivity": 16.5, "refractive_index": 2.12, "principal_refractive_indices": [2.07, 2.145, 2.145], "birefringence": 0.075, "reflectance_below_the_gap": 0.129, "electronic_polarisability_Å3_per_formula_unit": 15.2, "static_permittivity_tensor": [[20.7, 0, 0], [0, 20.7, 0], [0, 0, 21.6]], "electronic_permittivity_tensor": [[4.6, 0, 0], [0, 4.6, 0], [0, 0, 4.28]], "born_charges_e": [{"site": "Ca", "mean": 2.59, "tensor": [[2.67, 0.16, 0], [-0.16, 2.67, 0], [0, 0, 2.41]]}, {"site": "Sc1", "mean": 3.81, "tensor": [[4.34, -0.2, 0], [0.2, 4.34, 0], [0, 0, 2.73]]}, {"site": "Sc2", "mean": 4.14, "tensor": [[3.83, -0.24, 0], [0.24, 3.83, 0], [0, 0, 4.75]]}, {"site": "Ti", "mean": 4.95, "tensor": [[5.21, 0.25, 0], [-0.25, 5.21, 0], [0, 0, 4.44]]}, {"site": "O1", "mean": -2.6, "tensor": [[-2.52, -0.45, -0.83], [-0.46, -3.01, -0.51], [-1.01, -0.58, -2.26]]}, {"site": "O2", "mean": -2.56, "tensor": [[-3.05, 0.5, -0.01], [0.5, -2.11, 0.38], [0.01, 0.41, -2.52]]}], "infrared_active_frequencies_cm-1": [166, 233, 235, 255, 286, 289, 308, 344, 350, 392, 416, 435, 447, 461, 482, 554, 645, 681], "permittivity_that_each_adds": [0.13, 2.69, 1.85, 0.24, 1.96, 1.99, 2.2, 0.02, 1.27, 0.24, 2.73, 0.29, 0.16, 0.4, 0.23, 0.06, 0.04, 0.01], "other_optical_frequencies_cm-1": [], "highest_polar_longitudinal_frequency_cm-1": 736}, "ground_state": {"method": "r²SCAN", "program": "dft", "energy_above_hull_meV_per_atom": 74, "magnetic_order": "none"}, "notes_on_the_results": {"notes": ["Of the 16.5 that the ions add to the mean permittivity, 2.73 comes from the vibration at 416 cm⁻¹ (kinetic energy 81% O and 14% Ti), 2.69 from that at 233 cm⁻¹ (37% Sc, 21% Ca, 21% Ti and 20% O) and 2.20 from that at 308 cm⁻¹ (61% O, 21% Ca and 17% Sc). The lowest vibration that adds 0.1 or more is at 166 cm⁻¹ (50% Ca, 23% Sc, 15% Ti and 12% O), and adds 0.13. The polar vibrations' mean frequency, weighted by what each adds and taken over inverse squares, is 290 cm⁻¹.", "The lowest optical vibration's kinetic energy is 50% Ca, 23% Sc, 15% Ti and 12% O, and the highest one's 99% O."]}, "run_times": {"this_property": ["r²SCAN DFPT Γ-point phonons, permittivity and Born charges with their ground state (10 atoms, 98 k-points, further k-points of its own for the field's response): 20 s on 16 vCPUs (AMD EPYC)."]}}